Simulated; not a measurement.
{"formula": "Rb3CuMn2Br9", "space_group": "P-3m1", "property": "magnetic ground state among collinear orders", "method": {"name": "r²SCAN+U+rVV10 (U = 1.7 eV on Mn)", "program": "dft", "known_error": "On oxides and halides with a U in our tests, it told rightly whether a magnet has a net moment or is an antiferromagnet in 158 of 184, missed measured ordered moments by 0.3 μB on average, and gave an order to 10 of 11 that really have none. Its competing phases and elements may have used any of our builds. Put on one zero, their energies agreed within 0.13 meV per atom in nine of ten, but about one magnetic run in fifty ended in another state."}, "notes": ["The moments are spins alone, and a site's is that within a sphere whose radius is about 0.4 of its atom's shortest bond.", "The polarisation is averaged over about 0.1 eV.", "r²SCAN binds monovalent Cu in halides too weakly against divalent Cu and the metal, by 0.3 to 0.5 eV for each Cu atom in our tests against measurement. So it makes the real CuCl, CuBr and CuI unstable, and halides with less Cu too stable."], "caution": "Some of these results are doubtful; see the notes after them.", "values": {"magnetic_order": "ferrimagnetic", "kind_of_order_is_decided_in_this_method": true, "net_moment_μB_per_formula_unit": 9.0, "magnetisation_T": 0.24, "site_moments_μB": {"Cu": -0.35, "Mn": 4.45}, "spin_polarisation_at_fermi_level_percent": 100, "whole_band_gap_of_the_insulating_spin_eV": 3.74, "list_of_orders": [{"order": "parallel spins on Mn with Cu opposed", "energy_meV_per_magnetic_atom": 0}, {"order": "spins opposed in all of the Mn–Mn pairs at 5.32 Å and none at 7.30 Å", "energy_meV_per_magnetic_atom": 13.1}, {"order": "spins opposed in 5/6 of the Mn–Mn pairs at 5.32 Å and 1/3 at 7.30 Å", "energy_meV_per_magnetic_atom": 43}, {"order": "spins opposed in 2/3 of the Mn–Mn pairs at 5.32 Å and 2/3 at 7.30 Å", "energy_meV_per_magnetic_atom": 60}]}, "structure": {"cell": {"a": 7.409, "c": 9.082}, "sites": [["Rb", "1a", 0, 0, 0], ["Rb", "2d", "1/3", "2/3", 0.3355], ["Cu", "1b", 0, 0, 0.5], ["Mn", "2d", "1/3", "2/3", 0.8257], ["Br", "3e", 0.5, 0, 0], ["Br", "6i", 0.1645, 0.8355, 0.6638]], "relaxed_in": "r²SCAN+U+rVV10 (U = 1.7 eV on Mn)", "starting_structure": "a calculated one from the Alexandria database"}, "ground_state": {"method": "r²SCAN+U+rVV10", "program": "dft", "energy_above_hull_meV_per_atom": 24}, "notes_on_the_results": {"notes": ["By their coarse meshes of k-points, the list's energies can be several meV off.", "The pairs that Br bridges at over 140° are Cu–Br–Mn at 5.20 Å (179°), all opposed; and Mn–Br–Mn at 5.32 Å (180°), all parallel.", "This is the lowest state found from ten collinear starts. The list's distances and energies, per Mn, are from rougher runs with fewer k-points, on the structure relaxed from parallel spins. With the two compared states relaxed and with the full k-points, the best other state whose large spins aren't parallel lies 14.4 meV per Mn higher. The list leaves out further states, from +65 up.", "The Mn ions lie on a symmetry axis and, by a rough count from the net moment, may have their d level partly filled, and no run started from a Jahn–Teller distortion that alternates from ion to ion. So r²SCAN+U+rVV10 could have missed a gap that needs such a distortion, or an order of the orbitals or charges.", "The electrons with a U may settle in several states, and this is the lowest that a search found in this cell.", "The ground state's Fermi level lies about 0.5 eV below a gap of about 1.4 eV, with 1 hole between them for every 15 atoms. It is a half-metal, with its gap in the minority spin.", "The crystal comes out as a metal with its U, which suits insulators: a U favours moments, and an order of charges or orbitals that would open a gap can be missed."]}}